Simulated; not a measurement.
{"material": "amorphous Ti₅₉Al₁₈Zr₁₈Si₅ oxide", "nominal_atomic_percent": {"Al": 6.19, "O": 65.64, "Si": 1.72, "Ti": 20.27, "Zr": 6.19}, "how_its_cells_were_made": "The learned potential PET-MAD-S 1.6 cooled 6 melts of about 99 atoms (starting temperature 2700 to 3500 K) at 60 to 77 K/ps, with its pressure corrected to DFT's, to 45% of their starting temperature, and then to 300 K in a few ps. VASP, in r²SCAN+rVV10 without spin, then relaxed each glass's atoms and volume at 0 K. Springs kept the hot anions from pairing. So fast a quench leaves more disorder than a real glass has, and the composition may really crystallise or unmix.", "cell": "Number 5 of 6. One cell's values scatter about the glass's.", "atoms_in_the_cell": {"Al": 6, "O": 65, "Si": 2, "Ti": 20, "Zr": 6}, "structure": {"method": "A learned potential's quench, last relaxed in r²SCAN+rVV10 by our DFT code.", "cubic_cell_side_angstrom": 10.488, "positions_angstrom": {"Al": [[2.2, 7.66, 6.48], [10.42, 9.79, 6.28], [8.79, 10.24, 8.4], [5.83, 6.3, 7.0], [6.36, 1.23, 6.35], [7.71, 2.78, 4.5]], "O": [[8.73, 8.13, 0.99], [4.38, 6.55, 8.4], [6.07, 4.88, 8.0], [8.36, 4.48, 4.54], [6.19, 8.0, 7.56], [3.8, 6.26, 3.22], [9.3, 1.98, 4.33], [2.95, 4.87, 9.8], [1.84, 6.6, 7.79], [5.13, 8.97, 2.36], [8.95, 7.75, 4.76], [2.73, 8.27, 2.68], [1.59, 6.0, 1.2], [7.5, 6.44, 6.23], [3.8, 8.41, 6.39], [7.62, 0.16, 9.72], [8.77, 3.35, 8.58], [7.19, 0.78, 1.73], [10.33, 0.13, 2.16], [0.91, 2.93, 8.3], [4.97, 6.28, 5.43], [7.17, 2.83, 6.23], [4.38, 10.26, 7.94], [2.12, 4.58, 3.34], [0.55, 10.16, 4.54], [3.16, 10.07, 4.4], [3.0, 4.59, 6.24], [10.37, 3.52, 2.74], [9.38, 8.68, 7.54], [8.11, 9.45, 3.07], [3.76, 6.97, 0.5], [4.55, 3.39, 4.23], [2.29, 9.93, 1.08], [6.43, 3.55, 10.12], [4.85, 1.19, 2.75], [7.91, 6.31, 2.48], [10.15, 0.69, 7.47], [1.43, 3.14, 0.61], [6.25, 6.43, 0.26], [6.89, 1.06, 4.49], [8.87, 10.07, 5.51], [10.16, 6.0, 3.47], [10.15, 5.97, 6.75], [1.8, 0.59, 9.08], [8.48, 6.58, 9.14], [7.24, 10.39, 7.25], [0.59, 3.8, 5.37], [2.81, 8.53, 9.42], [7.36, 3.31, 2.71], [4.4, 3.97, 1.23], [6.04, 8.99, 4.72], [2.06, 7.0, 4.89], [1.5, 9.21, 6.79], [9.0, 4.87, 0.74], [0.41, 5.33, 9.17], [2.02, 2.07, 3.72], [2.1, 1.28, 6.59], [5.05, 1.25, 0.08], [4.64, 1.09, 5.76], [5.25, 9.08, 10.03], [5.91, 1.86, 8.08], [0.57, 7.78, 9.82], [9.97, 10.1, 9.87], [9.23, 2.01, 0.51], [0.44, 8.16, 2.71]], "Si": [[1.11, 1.39, 7.86], [1.04, 3.39, 3.87]], "Ti": [[8.87, 0.35, 0.8], [3.29, 10.35, 6.37], [5.78, 0.39, 9.27], [2.18, 6.64, 9.76], [3.91, 8.69, 0.94], [1.65, 6.61, 3.05], [1.31, 9.63, 10.02], [9.03, 5.97, 5.3], [10.02, 6.96, 8.46], [4.59, 8.4, 8.43], [9.05, 7.75, 2.81], [8.89, 4.58, 2.64], [9.33, 0.31, 3.89], [3.83, 1.69, 4.13], [7.05, 3.33, 8.15], [3.81, 4.99, 4.65], [1.44, 9.74, 2.96], [8.0, 6.54, 0.48], [6.36, 10.3, 3.12], [2.54, 4.34, 1.15]], "Zr": [[7.52, 8.61, 6.06], [5.05, 5.15, 9.9], [1.25, 4.61, 7.12], [5.94, 2.58, 1.37], [4.24, 8.03, 4.2], [10.14, 3.6, 10.06]]}}, "density": {"method": "The volume that VASP's r²SCAN+rVV10 gave after the learned potential's quench.", "known_error": "It was 4% from the measured density (root mean square) in 45 oxide glasses and dense films.", "g_per_cm3": 3.98}, "thermal_conductivity": {"method": "Calculated by the harmonic theory of Allen and Feldman, in r²SCAN+rVV10 without spin, by our plane-wave PAW DFT code. That relaxed the cell's atoms again at its volume, to 0.003 eV/Å, and found its force constants by perturbation theory, at 500 eV and Γ. They were interpolated to 4×4×4 wavevectors, with the long-ranged forces of the Born charges. A mode's diffusivity sums its couplings to the others by the heat flux, and we gave that sum's delta function a Gaussian's standard deviation of 1.3 meV, which is four spacings of the lower half of the modes. The modes have Bose–Einstein statistics, and the structure is frozen at every temperature. Anharmonicity, the long free paths of sound waves, any electrons' heat and a film's interfaces are left out.", "known_error": "It usually reads low, and it failed its check on films. For about 55 bulk oxide glasses at room temperature, it gave a median 0.8 of the measured value, and 0.65 to 1.1 for eight in ten. About a quarter of those were measured as diffusivities, which we multiplied by our own heat capacities. For 19 oxide and nitride films the median was 0.8 too, but that range was 0.5 to 1.6, and it predicted the changes between one laboratory's films no better than assuming none. In–Zn and In–Ga–Zn oxides read 0.45 to 0.75, and no oxide of Hf or Zr could be checked. Other temperatures are nearly unchecked, and the cold values can be much lower still, as Si₃N₄'s was at 100 K.", "at_300_k_w_per_m_k": 1.13, "along_x_y_and_z_at_300_k_w_per_m_k": [1.12, 1.12, 1.15], "by_temperature_w_per_m_k": {"100 K": 0.489, "150 K": 0.729, "200 K": 0.907, "250 K": 1.04, "300 K": 1.13, "400 K": 1.25, "500 K": 1.32, "600 K": 1.36}}, "dielectric_response": {"method": "Perturbation theory in r²SCAN+rVV10 by our DFT code, on a shifted 2×2×2 mesh, with the ions' part from the harmonic modes at Γ. One soft mode can dominate that part in a cell.", "known_error": "These weren't themselves checked against measurements. In 356 oxide cells both constants were a median 2% above those of a method in VASP, whose static constant erred by about 25% against measured oxides. That one was 1.6 to 1.8 times too high for five of nine films with much La or Zr, and only 0.4 to 0.6 of the four highest measured constants, those of Nb₂O₅, SrTa₂O₆, LaLuO₃ and a bismuth borate.", "electronic_dielectric_constant": 4.64, "static_dielectric_constant": 21.4, "mean_born_charges_e": {"Al": 3.19, "O": -2.4, "Si": 4.01, "Ti": 4.81, "Zr": 5.4}}, "run_times": ["r²SCAN+rVV10 relaxation, perturbation theory with a field and Allen–Feldman sums in our DFT code (99 atoms): 539 s on 16 vCPUs (AMD EPYC)."]}